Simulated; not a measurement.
{"material": "amorphous SiO₂/largely crystalline HfO₂ with an oxide layer of 50% B and 50% Mg", "family": "dipole layers between amorphous silica and largely crystalline hafnia", "design": {"dopant": "Mg", "codopant": "B", "share": 50}, "added_cations_1e14_per_cm2": {"B": 3.63, "Mg": 3.63}, "method": "Learned potentials made this structure. NEP89 quenched the two films, and PET-MAD relaxed them, and then, with every mass set to 25 u, melted the middle of the stack at 5000 K, held it at 3200 K for 4.5 ps, cooled it to 1400 K in 9 ps and then to 100 K, and relaxed it. r²SCAN at 500 eV (PAW, Γ point, dipole correction) then relaxed it for up to 12 steps, towards 0.12 eV/Å. Atoms tagged 0 stayed where the potentials put them, and those tagged 2 moved as one body. The undoped stacks' and crystalline oxides' values were calculated beforehand in the DFT code, with the same PAW files. A threshold shift is the vacuum step of a blank, which is the same stack with a layer of HfO₂, less this stack's.", "check_against_measurements": "This method missed its check: for six elements, differences between mean shifts were 0.32 V off, where 0.25 was allowed and predicting no change gives 0.44. That supports a large change's direction, and not its size. The other quantities are unchecked.", "limits": "There is no silicon channel, gate metal or fixed charge, and the layer was put at the interface by hand. The potentials have no explicit long-range electrostatics. PET-MAD's energies favour large dipoles more than r²SCAN's do, so it probably exaggerates differences between layers. The slab's free faces can set its gap. The melt's height is fixed by an assumed volume for each oxide, which the added thickness mostly repeats.", "note": "This is one small glass. Its step scatters from glass to glass by 0.6 to 1.2 V, depending on the layer, so only the mean of many is a prediction. A state's shares are as the DFT code divides it among the atoms, and another division would give other shares.", "zero_of_the_shifts": "The blank only adds HfO₂ to HfO₂, which should shift nothing, yet its vacuum step lies 0.26 ± 0.05 V from that of the stack with no layer, for an unknown cause. So the zero of these shifts is unsure by about that much, and those from the blank were mostly more negative than the measured ones. This layer's mean shift is negative from the blank and positive from the stack with no layer, so the calculation doesn't show which way it moves a threshold.", "threshold_shift_of_all_cells_V": {"mean": -0.23, "standard_error": 0.079, "cells": 127, "mean_from_the_stack_with_no_layer": 0.039}, "r2SCAN": {"vacuum_step_hafnia_less_silica_eV": -0.902, "slab_gap_eV": 4.19, "highest_filled_state_shares": {"O": 0.94, "Si": 0.01, "Hf": 0.04, "Mg": 0.01, "B": 0.0}, "lowest_empty_state_shares": {"O": 0.4, "Si": 0.0, "Hf": 0.6, "Mg": 0.0, "B": 0.0}, "threshold_shift_V": -0.69, "largest_force_left_eV_per_angstrom": 0.086, "dopants": {"B": {"effective_coordination_number": 2.98, "oxygen_bond_angstrom": 1.371, "share_of_its_oxygens_on_Si": 0.55, "share_of_its_oxygens_on_Hf": 0.27}, "Mg": {"effective_coordination_number": 4.52, "oxygen_bond_angstrom": 2.041, "share_of_its_oxygens_on_Si": 0.53, "share_of_its_oxygens_on_Hf": 0.65}}, "Si_O_Si_bridges": 40, "oxygens_on_one_Si": 16, "O_O_bonds": 0}, "structure_from_the_learned_potentials": {"cell_angstrom": [10.5, 10.5, 28.0], "elements": "O O O Si O Si O Si O O O Si Si O Si O Si O O Si O O O Si Si O O O Si Si O Si O Si O Si O Si O Si O O Si O Si O O O O Si O O O O O O O O O O Si O Si O Si O O O O O Si O O O O O Hf O Hf Hf Hf Hf O O O O Hf O O Hf O O Hf O O Hf O O Hf O O O Hf O O O O Hf O Hf Hf O O O Hf O Hf O Hf O Hf O O Hf O O O O O O O O O O Hf Hf O Hf O Hf O O Hf O O O Mg O B O O B O O Mg B Mg O Mg B O O", "tags": "000101100101110000010110110111000110101010011011010010101100001101010001111121112211212122222212221121112121221222111212111222212112112122122112111111111111111111", "positions_angstrom": [[5.747, 2.725, 7.485], [1.735, 3.892, 5.516], [0.318, 4.396, 7.663], [6.38, 2.932, 8.984], [6.294, 5.914, 7.345], [4.675, 3.903, 11.45], [1.522, 4.042, 9.994], [0.259, 4.372, 6.036], [9.318, 0.576, 5.255], [8.08, 5.138, 12.032], [5.131, 6.697, 5.249], [0.196, 8.303, 11.815], [0.617, 5.029, 9.122], [0.006, 1.337, 14.008], [8.843, 1.992, 5.915], [10.344, 5.91, 5.632], [7.461, 5.685, 8.447], [9.013, 8.357, 5.895], [1.593, 8.544, 7.619], [5.251, 6.799, 12.279], [6.5, 4.325, 5.294], [5.684, 9.033, 9.546], [9.995, 9.289, 12.907], [5.953, 2.95, 5.896], [1.604, 8.03, 9.166], [6.083, 6.194, 13.507], [3.918, 0.04, 8.482], [9.774, 5.265, 9.987], [3.32, 6.307, 15.756], [4.247, 8.967, 8.804], [9.634, 3.344, 5.425], [9.035, 6.769, 6.097], [1.346, 0.962, 8.287], [1.586, 3.778, 11.619], [5.678, 3.424, 12.631], [6.416, 5.857, 5.716], [0.561, 8.67, 10.261], [2.049, 9.017, 6.136], [7.101, 1.625, 9.668], [10.226, 0.905, 8.318], [7.488, 6.474, 9.86], [4.352, 7.884, 7.588], [3.193, 3.701, 6.244], [1.371, 6.453, 9.021], [8.695, 6.013, 10.892], [0.735, 9.336, 5.279], [3.076, 8.393, 9.761], [4.769, 5.561, 11.341], [9.304, 1.963, 7.484], [8.185, 0.802, 10.547], [8.743, 6.346, 7.669], [9.842, 10.011, 7.591], [8.754, 3.143, 13.679], [4.4, 3.028, 5.331], [9.34, 7.333, 11.646], [3.531, 5.275, 6.725], [5.2, 3.381, 9.987], [0.41, 2.645, 11.863], [7.236, 1.981, 5.58], [2.794, 10.474, 6.244], [9.833, 9.723, 5.991], [7.792, 6.409, 5.141], [9.722, 2.16, 12.864], [9.608, 0.776, 9.794], [3.943, 6.858, 6.352], [1.275, 4.964, 12.614], [7.516, 4.09, 8.764], [4.81, 5.761, 15.926], [2.828, 7.73, 5.538], [3.059, 2.506, 7.367], [2.815, 0.906, 7.596], [7.531, 9.775, 10.898], [2.149, 2.799, 19.215], [3.252, 7.556, 16.832], [7.465, 7.682, 16.979], [3.182, 3.344, 11.752], [0.406, 5.633, 22.428], [9.761, 5.12, 15.339], [5.864, 4.11, 17.287], [0.231, 1.345, 18.582], [2.158, 8.297, 21.324], [7.405, 5.633, 22.428], [3.999, 10.437, 17.042], [0.41, 8.101, 17.202], [7.407, 6.886, 20.845], [5.703, 2.815, 19.158], [9.156, 8.296, 21.327], [7.416, 2.651, 17.061], [7.404, 4.162, 21.041], [5.653, 3.046, 21.33], [0.405, 9.412, 21.041], [9.154, 4.485, 22.856], [7.407, 0.381, 22.434], [7.404, 1.635, 20.853], [0.307, 2.79, 17.11], [0.406, 0.38, 22.435], [5.66, 9.734, 22.856], [2.156, 4.483, 22.858], [1.836, 4.056, 17.667], [0.016, 5.131, 17.985], [7.408, 9.414, 21.037], [5.374, 5.616, 18.54], [7.226, 6.827, 18.704], [8.582, 9.837, 15.704], [5.651, 1.678, 22.807], [2.611, 6.801, 14.344], [2.154, 6.926, 22.796], [0.533, 6.879, 18.739], [5.656, 6.928, 22.798], [3.904, 5.633, 22.426], [7.513, 1.59, 18.748], [3.902, 4.16, 21.038], [9.154, 9.732, 22.859], [9.157, 1.676, 22.807], [2.049, 9.417, 17.114], [9.124, 7.745, 19.171], [7.175, 4.307, 13.573], [2.153, 1.673, 22.809], [0.004, 10.152, 14.886], [5.653, 4.488, 22.852], [3.882, 1.553, 18.619], [3.908, 3.103, 17.29], [0.369, 0.142, 16.853], [2.154, 3.043, 21.333], [0.405, 6.885, 20.843], [3.906, 6.886, 20.843], [2.158, 9.731, 22.854], [5.6, 8.085, 19.216], [9.158, 6.926, 22.8], [2.245, 5.094, 15.961], [2.119, 0.406, 18.622], [0.405, 1.633, 20.851], [2.206, 8.199, 19.171], [7.046, 4.671, 15.57], [9.154, 3.045, 21.332], [3.92, 6.99, 18.773], [3.903, 1.634, 20.851], [5.658, 8.297, 21.324], [7.731, 5.025, 18.042], [3.908, 0.38, 22.434], [3.91, 9.413, 21.04], [9.186, 2.732, 19.216], [9.094, 4.117, 16.81], [0.406, 4.16, 21.041], [1.539, 7.742, 12.49], [5.848, 0.408, 18.233], [0.91, 5.352, 14.424], [3.927, 7.686, 12.6], [2.703, 7.437, 13.131], [7.122, 8.514, 14.394], [6.285, 7.984, 11.642], [5.381, 10.342, 17.06], [1.806, 9.46, 15.123], [2.363, 5.647, 18.777], [6.563, 6.767, 15.389], [6.446, 8.92, 10.634], [8.033, 8.649, 12.701], [6.147, 9.901, 16.038], [9.08, 9.022, 17.511], [7.302, 9.378, 15.434], [8.985, 0.207, 18.616], [8.581, 1.298, 12.017]]}, "structure_after_r2SCAN": {"cell_angstrom": [10.5, 10.5, 28.0], "elements": "O O O Si O Si O Si O O O Si Si O Si O Si O O Si O O O Si Si O O O Si Si O Si O Si O Si O Si O Si O O Si O Si O O O O Si O O O O O O O O O O Si O Si O Si O O O O O Si O O O O O Hf O Hf Hf Hf Hf O O O O Hf O O Hf O O Hf O O Hf O O Hf O O O Hf O O O O Hf O Hf Hf O O O Hf O Hf O Hf O Hf O O Hf O O O O O O O O O O Hf Hf O Hf O Hf O O Hf O O O Mg O B O O B O O Mg B Mg O Mg B O O", "tags": "000101100101110000010110110111000110101010011011010010101100001101010001111121112211212122222212221121112121221222111212111222212112112122122112111111111111111111", "positions_angstrom": [[5.747, 2.725, 7.485], [1.735, 3.892, 5.516], [0.318, 4.396, 7.663], [6.37, 2.942, 8.983], [6.294, 5.914, 7.345], [4.668, 3.93, 11.434], [1.551, 4.045, 9.973], [0.259, 4.372, 6.036], [9.318, 0.576, 5.255], [8.155, 5.065, 11.993], [5.131, 6.697, 5.249], [0.171, 8.334, 11.749], [0.648, 5.036, 9.108], [0.057, 1.343, 13.909], [8.843, 1.992, 5.915], [10.344, 5.91, 5.632], [7.461, 5.685, 8.447], [9.013, 8.357, 5.895], [1.593, 8.544, 7.619], [5.256, 6.825, 12.202], [6.5, 4.325, 5.294], [5.702, 9.06, 9.496], [9.953, 9.305, 12.839], [5.953, 2.95, 5.896], [1.606, 8.033, 9.159], [6.134, 6.222, 13.397], [3.918, 0.04, 8.482], [9.797, 5.28, 9.946], [3.236, 6.396, 15.646], [4.247, 8.971, 8.796], [9.634, 3.344, 5.425], [9.035, 6.769, 6.097], [1.346, 0.962, 8.287], [1.58, 3.839, 11.607], [5.688, 3.458, 12.601], [6.416, 5.857, 5.716], [0.504, 8.686, 10.18], [2.049, 9.017, 6.136], [7.094, 1.632, 9.644], [10.226, 0.905, 8.318], [7.49, 6.458, 9.865], [4.352, 7.884, 7.588], [3.193, 3.701, 6.244], [1.415, 6.451, 9.007], [8.719, 5.994, 10.871], [0.735, 9.336, 5.279], [3.074, 8.412, 9.759], [4.762, 5.584, 11.277], [9.304, 1.963, 7.484], [8.184, 0.834, 10.534], [8.743, 6.346, 7.669], [9.842, 10.011, 7.591], [8.737, 3.114, 13.764], [4.4, 3.028, 5.331], [9.336, 7.329, 11.613], [3.531, 5.275, 6.725], [5.18, 3.381, 9.975], [0.362, 2.751, 11.845], [7.236, 1.981, 5.58], [2.794, 10.474, 6.244], [9.833, 9.723, 5.991], [7.792, 6.409, 5.141], [9.709, 2.208, 12.856], [9.613, 0.787, 9.793], [3.943, 6.858, 6.352], [1.252, 5.067, 12.546], [7.516, 4.09, 8.764], [4.724, 5.834, 15.781], [2.828, 7.73, 5.538], [3.059, 2.506, 7.367], [2.815, 0.906, 7.596], [7.54, 9.805, 10.867], [2.016, 2.908, 19.089], [3.17, 7.637, 16.724], [7.355, 7.777, 16.867], [3.172, 3.401, 11.776], [0.285, 5.742, 22.305], [9.607, 5.286, 15.199], [5.748, 4.203, 17.186], [0.128, 1.467, 18.46], [2.036, 8.406, 21.201], [7.284, 5.743, 22.305], [3.898, 10.54, 16.933], [0.292, 8.197, 17.07], [7.285, 6.995, 20.722], [5.59, 2.93, 19.029], [9.034, 8.406, 21.204], [7.313, 2.746, 16.943], [7.282, 4.271, 20.918], [5.531, 3.155, 21.208], [0.283, 9.521, 20.918], [9.032, 4.595, 22.733], [7.285, 0.49, 22.311], [7.282, 1.744, 20.73], [0.19, 2.902, 16.973], [0.284, 0.49, 22.312], [5.538, 9.843, 22.733], [2.034, 4.593, 22.735], [1.714, 4.167, 17.548], [-0.105, 5.249, 17.838], [7.287, 9.524, 20.914], [5.252, 5.719, 18.413], [7.105, 6.929, 18.593], [8.488, 9.912, 15.584], [5.529, 1.787, 22.684], [2.551, 6.904, 14.241], [2.032, 7.035, 22.673], [0.41, 6.985, 18.613], [5.534, 7.038, 22.675], [3.783, 5.742, 22.304], [7.412, 1.7, 18.636], [3.78, 4.269, 20.915], [9.032, 9.842, 22.736], [9.035, 1.785, 22.684], [1.966, 9.511, 17.04], [9.005, 7.852, 19.048], [7.187, 4.33, 13.543], [2.031, 1.783, 22.686], [-0.055, 10.182, 14.821], [5.531, 4.597, 22.73], [3.77, 1.662, 18.5], [3.787, 3.201, 17.176], [0.292, 0.24, 16.755], [2.032, 3.152, 21.21], [0.284, 6.994, 20.72], [3.784, 6.995, 20.72], [2.036, 9.84, 22.731], [5.478, 8.19, 19.089], [9.036, 7.036, 22.677], [2.141, 5.202, 15.85], [2.019, 0.519, 18.526], [0.284, 1.742, 20.728], [2.087, 8.313, 19.031], [6.972, 4.753, 15.494], [9.032, 3.155, 21.209], [3.808, 7.082, 18.668], [3.781, 1.744, 20.728], [5.537, 8.406, 21.201], [7.608, 5.12, 17.943], [3.786, 0.49, 22.311], [3.788, 9.522, 20.917], [9.075, 2.849, 19.085], [8.971, 4.234, 16.679], [0.284, 4.27, 20.918], [1.565, 7.83, 12.345], [5.745, 0.517, 18.124], [0.802, 5.462, 14.343], [3.946, 7.719, 12.535], [2.697, 7.504, 13.027], [7.014, 8.586, 14.302], [6.286, 8.013, 11.577], [5.282, 10.446, 16.952], [1.732, 9.493, 15.043], [2.235, 5.756, 18.654], [6.492, 6.843, 15.287], [6.455, 8.956, 10.588], [8.008, 8.658, 12.662], [6.049, 10.003, 15.932], [8.965, 9.121, 17.404], [7.198, 9.462, 15.334], [8.879, 0.323, 18.487], [8.56, 1.374, 11.99]]}, "run_times": ["melt and quench of 2 cells with the learned potential PET-MAD, 64 runs (162 atoms): 2,674 to 4,575 s each on 4 vCPUs (AMD EPYC, Intel Xeon).", "r²SCAN relaxation, 128 runs (162 atoms): 99 to 1,332 s each on 16 vCPUs (AMD EPYC, Intel Xeon).", "HSE06 single point, 4 runs (162 atoms): 365 to 832 s each on 16 vCPUs (AMD EPYC, Intel Xeon)."]}